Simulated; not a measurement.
{"formula": "LiTaO3", "space_group": "R-3c", "property": "Bader charges", "method": {"name": "r²SCAN, with Bader's analysis of the density", "program": "our DFT code", "known_error": "In our tests on over 100 crystals, our DFT code's and VASP's mean charges of an element differed by 0.01 e in the median, and by about 0.3 e at most, in perchlorates, where our DFT code's match a calculation with all the electrons."}, "notes": ["A Bader charge is not an oxidation state: in a salt it's usually smaller, and in an alloy it also counts how the atoms share the space.", "Our own script averages the atoms' charges, and gives any maximum of the density on a bond between two like atoms of a non-metal or metalloid to those atoms.", "The values leave out spin–orbit coupling.", "The remaining notes are on the crystal's structure and ground state.", "In a wide-gap oxide of Ti, V, Nb, Ta, Mo or W, the gap in r²SCAN is typically 0 to 15% below the measured edge of absorption, by our tests."], "values": {"mean_charges_e": {"Li": 0.91, "Ta": 3.07, "O": -1.33}, "mean_basin_volumes_Å3": {"Li": 3.3, "Ta": 8.9, "O": 13.6}}, "structure": {"cell": {"a": 5.181, "c": 13.685}, "sites": [["Li", "6a", 0, 0, 0.25], ["Ta", "6b", 0, 0, 0], ["O", "18e", 0.379, 0, 0.25]], "relaxed_in": "r²SCAN", "starting_structure": "a calculated one from the Open Quantum Materials Database"}, "ground_state": {"method": "r²SCAN", "program": "our DFT code", "energy_above_hull_meV_per_atom": 17, "magnetic_order": "none"}, "notes_on_the_results": {"notes": ["The remaining notes are on the crystal's structure and ground state.", "The crystal lies 17 meV per atom above another structure of this formula, a measured one (COD 2101846) in space group R3c."]}, "run_times": {"this_property": ["Our DFT code, r²SCAN single point with Bader charges (10 atoms, 7×7×7 k-mesh): 11 s on 4 vCPUs (AMD EPYC)."]}}